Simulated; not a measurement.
{"formula": "Mg2SiO4", "space_group": "Pnma", "property": "relaxed structure and ground state", "method": {"name": "B3LYP", "program": "dft", "in_general": "The crystal is relaxed with density functional theory in a plane-wave PAW code, using B3LYP, a hybrid functional that was fitted to molecules, with a fifth of exact exchange, with spin. DFT starts from a learned potential's guess (PET-MAD or PET-OMat) where that lies near the starting structure, and from the starting structure too where the guess goes far. A few collinear magnetic orders are tried wherever a moment survives, and the relaxation keeps the starting symmetry unless such an order lowers it. All this is at 0 K, for perfectly ordered crystals, without zero-point energy, spin–orbit coupling, a Hubbard U or long-range dispersion forces. Here r²SCAN relaxes each crystal first and searches its magnetic orders. B3LYP then relaxes it again on a coarser k-mesh, and its energy is corrected to the usual mesh by the change that r²SCAN shows between the two. In HSE06, where we tested it, that leaves an error of about 2 meV per atom in an insulator, and up to 20 in a metal. Where both functionals give a crystal no moments and a gap of over 0.15 eV, and r²SCAN shows that the coarser mesh displaces its structure, that is corrected in the same way."}, "values": {"volume_Å3_per_atom": 10.53, "density_g_per_cm3": 3.17, "formation_energy_eV_per_atom": -3.1, "band_gap_eV": 6.99, "least_direct_gap_eV": 6.99, "magnetic_order": "none"}, "structure": {"cell": {"a": 10.273, "b": 6.01, "c": 4.774}, "sites": [["Mg", "4a", 0, 0, 0], ["Mg", "4c", 0.2221, 0.25, 0.4918], ["Si", "4c", 0.4061, 0.25, 0.9263], ["O", "4c", 0.0522, 0.25, 0.7218], ["O", "4c", 0.4086, 0.25, 0.2652], ["O", "8d", 0.1625, 0.5335, 0.2782]], "relaxed_in": "B3LYP", "starting_structure": "a measured one from the Crystallography Open Database", "before_relaxation": {"space_group": "Pnma", "cell": {"a": 10.201, "b": 5.983, "c": 4.755}, "sites": [["Mg", "4a", 0, 0, 0], ["Mg", "4c", 0.2227, 0.25, 0.4915], ["Si", "4c", 0.406, 0.25, 0.9264], ["O", "4c", 0.0531, 0.25, 0.7211], ["O", "4c", 0.4084, 0.25, 0.2653], ["O", "8d", 0.1627, 0.5332, 0.2778]]}}, "measured": ["Measured at an unlisted temperature: a = 10.201 Å, b = 5.983 Å and c = 4.755 Å (Yamazaki and Toraya, Journal of Applied Crystallography, 1999; COD 9014297). The relaxed volume is 1.6% larger. In the measured cell, the relaxed fractional coordinates put every atom within 0.01 Å of its measured place."], "notes_on_the_results": {"notes": ["Relaxed Mg₂SiO₄: space group Pnma, 28 atoms in the primitive cell, 10.53 Å³ per atom, 3.17 g/cm³", "Neighbours: Mg1 has 6 O (2 at 2.08, 2 at 2.10 and 2 at 2.14 Å) [MgO₆ octahedron, angles 75 to 105°]. Mg2 has 6 O at 2.06 to 2.23 Å [MgO₆ octahedron, angles 71 to 110°]. Si has 4 O (1 at 1.62, 2 at 1.64 and 1 at 1.66 Å) [SiO₄ tetrahedron, angles 102 to 116°]. O1 has 1 Si at 1.66 Å and 3 Mg (1 at 2.06 and 2 at 2.08 Å). O2 has 1 Si at 1.62 Å and 3 Mg (2 at 2.10 and 1 at 2.20 Å). O3 has 1 Si at 1.64 Å and 3 Mg (1 at 2.08, 1 at 2.14 and 1 at 2.23 Å). The shortest Mg–Si distance is 2.71 Å, Mg–Mg 3.01 Å and Si–Si 3.64 Å.", "Formation energy: −3.100 eV per atom, from hcp Mg (space group P6_3/mmc), Si (space group Fd-3m) and O₂ molecules.", "Magnetism: no moments.", "r²SCAN had relaxed the crystal to 10.33 Å³ per atom.", "Band gap (B3LYP): 6.99 eV, direct, at Γ. On this structure r²SCAN's gap is 5.52 eV, and direct."]}, "run_times": {"this_calculation": ["r²SCAN single point, 2 runs (28 atoms): 6 s (18 k-points) and 19 s (36 k-points, spin-polarised) on 4 vCPUs.", "r²SCAN single point, 2 runs (28 atoms): 8 s (120 k-points) and 19 s (140 k-points) on 16 vCPUs.", "r²SCAN relaxation (28 atoms, 36 k-points, 4 steps): 8 s on 16 vCPUs (Intel Xeon).", "B3LYP relaxation (28 atoms, 18 k-points, 6 steps): 43 s on 16 vCPUs (AMD EPYC).", "r²SCAN single point with band energies (28 atoms, 36 k-points, bands at 72 k-points): 10 s on 16 vCPUs (AMD EPYC).", "r²SCAN single point with band energies (28 atoms, 36 k-points, bands at 4 k-points): 8 s on 4 vCPUs (AMD EPYC).", "B3LYP single point (28 atoms, 16 k-points): 12 s on 16 vCPUs (AMD EPYC).", "Together these used 29 vCPU-minutes."]}}